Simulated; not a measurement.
{"formula": "Gd16Ir4In4O", "space_group": "F-43m", "property": "relaxed structure and formation energy", "method": {"name": "r²SCAN", "program": "dft", "known_error": "On alloys and other crystals with few anions or none in our tests, it missed measured formation enthalpies by 0.05 eV per atom and volumes by 1.5% on average. Its competing phases and elements may have used any of our builds. Put on one zero, their energies agreed within 0.13 meV per atom in nine of ten, but about one magnetic run in fifty ended in another state."}, "notes": ["A learned potential took the relaxation's first steps, and DFT finished it. No distortion of lower symmetry was looked for, except any that an order of spins or orbitals brings, so the crystal may be unstable against one.", "The values with spin–orbit coupling rest on a further run, with no atom moved and the spins started along c. All the others leave it out.", "The hull is built from a list of measured and predicted phases of these elements, in the same method. Most of those were relaxed by a learned potential and then loosely by DFT, which in a few left the potential's cell as it was.", "In our tests the cohesive energies of 22 transition metals missed by 0.4 eV per atom on average, and a compound carries its elements' errors in proportion.", "The states at the Fermi level are averaged over about 0.1 eV.", "A label such as Gd1 counts that element's sites, in the structure's order.", "Our list of phases has no other structure of this formula, so none was compared.", "r²SCAN can choose the wrong magnetic order in a metal."], "caution": "Some of these results are doubtful; see the notes after them.", "structure": {"cell": {"a": 13.729}, "sites": [["Gd", "16e", 0.4018, 0.4018, 0.4018], ["Gd", "24f", 0.1835, 0, 0], ["Gd", "24g", 0.5581, 0.25, 0.25], ["Ir", "16e", 0.609, 0.609, 0.609], ["In", "16e", 0.1684, 0.1684, 0.1684], ["O", "4a", 0, 0, 0]], "relaxed_in": "r²SCAN", "before_relaxation": {"source": "a calculated one from the Open Quantum Materials Database", "space_group": "F-43m", "cell": {"a": 13.747}, "sites": [["Gd", "16e", 0.4009, 0.4009, 0.4009], ["Gd", "24f", 0.1838, 0, 0], ["Gd", "24g", 0.5587, 0.25, 0.25], ["Ir", "16e", 0.6084, 0.6084, 0.6084], ["In", "16e", 0.1676, 0.1676, 0.1676], ["O", "4a", 0, 0, 0]]}}, "values": {"formation_energy_eV_per_atom": -0.81, "energy_above_hull_meV_per_atom": 2, "cohesive_energy_eV_per_atom": 5.02, "band_gap_eV": 0.0, "states_at_fermi_level_per_eV_per_atom": 0.62, "unenhanced_sommerfeld_coefficient_mJ_per_K2_per_mol_of_atoms": 1.47, "density_g_per_cm3": 9.65, "volume_Å3_per_atom": 25.88, "magnetic_order": "ferrimagnetic", "kind_of_order_is_decided_in_this_method": false, "net_moment_μB_per_formula_unit": 15.27, "formation_energy_with_spin_orbit_eV_per_atom": -0.806, "band_gap_with_spin_orbit_eV": 0.0, "states_at_fermi_level_with_spin_orbit_per_eV_per_atom": 0.63, "dimensions_of_bonding": 3, "is_polar": false, "nearest_neighbours_Å": {"Gd–O": 2.52, "Gd–Ir": 2.83, "In–In": 3.17}, "neighbours": {"Gd1": "3 Ir at 2.85 Å, 3 In at 3.48 Å and 9 Gd (3 at 3.55, 3 at 3.65 and 3 at 3.81 Å)", "Gd2": "1 O at 2.52 Å, 2 In at 3.28 Å, 2 Ir at 3.55 Å and 10 Gd (2 at 3.55, 4 at 3.56 and 4 at 3.64 Å)", "Gd3": "2 Ir at 2.83 Å (151° apart), 2 In at 3.49 Å and 10 Gd (4 at 3.64, 2 at 3.65 and 4 at 3.73 Å)", "Ir": "9 Gd (3 at 2.83, 3 at 2.85 and 3 at 3.55 Å)", "In": "3 In at 3.17 Å and 9 Gd (3 at 3.28, 3 at 3.48 and 3 at 3.49 Å)", "O": "6 Gd at 2.52 Å [OGd₆ octahedron]"}, "lowest_mixture_of_other_formulas": [{"formula": "Gd5Ir2In", "space_group": "I4/mcm", "share_of_atoms": 0.427, "formation_energy_eV_per_atom": -0.69, "structure_is_by_analogy": true}, {"formula": "Gd2In", "space_group": "P6_3/mmc", "share_of_atoms": 0.32, "formation_energy_eV_per_atom": -0.482, "structure_is_from": "the Materials Project"}, {"formula": "Gd5Ir2", "space_group": "C2/c", "share_of_atoms": 0.187, "formation_energy_eV_per_atom": -0.618, "structure_is_by_analogy": true}, {"formula": "Gd2O3", "space_group": "Ia-3", "share_of_atoms": 0.067, "formation_energy_eV_per_atom": -3.722, "structure_is_from": "the Materials Project"}], "energy_above_that_mixture_meV_per_atom": 2}, "notes_on_the_results": {"notes": ["The formation energy is relative to ferromagnetic hcp Gd, fcc Ir, tetragonal In and O₂ molecules.", "The magnetic order is undecided, since the lowest states are too close to rank with confidence.", "In its magnetic order, a distortion strains the crystal by up to 0.4% and shifts atoms by up to 0.05 Å, which is averaged out in the structure that is given. Before that averaging, 1/3 of Gd2 has 1 O at 2.51 Å, 1/3 has 1 O at 2.49 Å and 1/3 has 1 O at 2.55 Å."]}, "run_times": {"relaxation_and_ground_state": ["The learned potential PET-OMat, first guess at the structure, which DFT may not use (25 atoms): 8 s on 4 vCPUs (Intel Xeon).", "r²SCAN single point (25 atoms, 16 k-points, spin-polarised): 1.9 min on 4 vCPUs (Intel Xeon).", "r²SCAN single point, 78 runs (spin-polarised): from 21 s (25 atoms, 4×4×4 k-mesh, light settings) to 11 min (25 atoms, 6×6×6 k-mesh) on 16 vCPUs, summing to 1.8 h.", "r²SCAN relaxation, 5 runs (spin-polarised, 5 steps): from 66 s to 6.7 min (both of those: 25 atoms, 4×4×4 k-mesh) on 16 vCPUs, summing to 21 min.", "r²SCAN single point with band energies (25 atoms, 6×6×6 k-mesh, bands at 134 k-points, spin-polarised): 7.3 min on 16 vCPUs (AMD EPYC).", "r²SCAN single point with density of states (25 atoms, 3×3×3 k-mesh, 6×6×6 k-mesh for the density of states, spin-polarised): 2.8 min on 16 vCPUs (Intel Xeon).", "r²SCAN+SOC single point with density of states (25 atoms, 3×3×3 k-mesh, 6×6×6 k-mesh for the density of states): 9.1 min on 16 vCPUs (AMD EPYC).", "Together these used 40 vCPU-hours."]}}